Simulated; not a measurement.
{"formula": "BaRuAs", "space_group": "P4/nmm", "property": "relaxed structure and formation energy", "method": {"name": "r²SCAN+rVV10", "program": "dft", "known_error": "On layered crystals in our tests, it missed measured formation enthalpies by 0.08 eV per atom and volumes by 1.9% on average. Its competing phases and elements may have used any of our builds. Put on one zero, their energies agreed within 0.13 meV per atom in nine of ten, but about one magnetic run in fifty ended in another state."}, "notes": ["A learned potential took the relaxation's first steps, and DFT finished it. No distortion of lower symmetry was looked for, except any that an order of spins or orbitals brings, so the crystal may be unstable against one.", "The hull is built from a list of measured and predicted phases of these elements, in the same method. Most of those were relaxed by a learned potential and then loosely by DFT, which in a few left the potential's cell as it was.", "In our tests the cohesive energies of 22 transition metals missed by 0.4 eV per atom on average, and a compound carries its elements' errors in proportion.", "The states at the Fermi level are averaged over about 0.1 eV.", "The formation energy is relative to bcc Ba, hcp Ru and grey As.", "Our list of phases has no other structure of this formula, so none was compared."], "values": {"formation_energy_eV_per_atom": -0.762, "energy_above_hull_meV_per_atom": 150, "cohesive_energy_eV_per_atom": 4.76, "band_gap_eV": 0.0, "states_at_fermi_level_per_eV_per_atom": 0.62, "unenhanced_sommerfeld_coefficient_mJ_per_K2_per_mol_of_atoms": 1.46, "density_g_per_cm3": 6.08, "volume_Å3_per_atom": 28.53, "magnetic_order": "none", "dimensions_of_bonding": 2, "is_polar": false, "nearest_neighbours_Å": {"Ru–As": 2.43, "Ba–As": 3.35}, "neighbours": {"Ba": "4 As at 3.35 Å [BaAs₄, all to one side, with angles of 77 and 124°; 1 more As at 4.07 Å]", "Ru": "4 As at 2.43 Å and 4 Ru at 2.96 Å [RuAs₄ tetrahedron, angles 105 to 118°]", "As": "4 Ru at 2.43 Å and 4 Ba at 3.35 Å"}, "shortest_distances_of_other_pairs_Å": {"Ba–Ru": 3.51}, "lowest_mixture_of_other_formulas": [{"formula": "Ba5As4", "space_group": "Cmce", "share_of_atoms": 0.5, "formation_energy_eV_per_atom": -1.375, "structure_is_by_analogy": true}, {"formula": "BaRu2As2", "space_group": "I4/mmm", "share_of_atoms": 0.278, "formation_energy_eV_per_atom": -0.81, "structure_is_from": "the Materials Project"}, {"formula": "Ru", "share_of_atoms": 0.222}], "energy_above_that_mixture_meV_per_atom": 150}, "structure": {"origin_choice": 2, "cell": {"a": 4.18, "c": 9.796}, "sites": [["Ba", "2c", 0.25, 0.25, 0.2884], ["Ru", "2a", 0.75, 0.25, 0], ["As", "2c", 0.25, 0.25, 0.8728]], "relaxed_in": "r²SCAN+rVV10", "before_relaxation": {"source": "a calculated one from the Alexandria database", "space_group": "P4/nmm", "origin_choice": 2, "cell": {"a": 4.228, "c": 9.788}, "sites": [["Ba", "2c", 0.25, 0.25, 0.291], ["Ru", "2a", 0.75, 0.25, 0], ["As", "2c", 0.25, 0.25, 0.8709]]}}, "notes_on_the_results": {"notes": ["Through its 4 As, Ba shares edges with 4 Ba and 4 Ru, and corners with 4 Ba (Ba–As–Ba 124°) and 8 Ru. Through its 4 As, Ru shares edges with 4 Ba and 4 Ru, and corners with 8 Ba and 4 Ru (Ru–As–Ru 118°).", "The strongest bonds, judged by their lengths, form layers, and the shortest contact between those is Ba–Ba at 5.09 Å.", "No lower state came from starting with parallel spins."]}, "run_times": {"relaxation_and_ground_state": ["The learned potential PET-MAD, first guess at the structure, which DFT may not use (6 atoms): 11 s on 4 vCPUs (Intel Xeon).", "r²SCAN+rVV10 single point, 4 runs (6 atoms): from 3 s (196 k-points, light settings) to 19 s (196 k-points, spin-polarised, light settings) on 4 vCPUs, summing to 37 s.", "r²SCAN+rVV10 relaxation (6 atoms, 256 k-points, 6 steps): 13 s on 4 vCPUs (AMD EPYC).", "r²SCAN+rVV10 relaxation (6 atoms, 576 k-points, 5 steps): 35 s on 16 vCPUs (Intel Xeon).", "r²SCAN+rVV10 single point with band energies (6 atoms, 256 k-points, bands at 144 k-points): 7 s on 16 vCPUs (Intel Xeon).", "Together these used 15 vCPU-minutes."]}}